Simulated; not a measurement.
{"formula": "CrSiF6·4H2O", "space_group": "P2_1/c", "property": "effective masses", "method": {"name": "r²SCAN+U+rVV10 without spin–orbit coupling or phonons, as the bare bands' conductivity masses, averaged over each edge's carriers at 300 K", "program": "The DFT code and BoltzTraP2 26.3.1"}, "notes": ["A carrier's mass is the harmonic mean over directions.", "The distance to the next band is the least at one k-point, among the states within 0.1 eV of the edge.", "A density-of-states mass is that of one band with both spins which would hold as many carriers.", "The moments are held in their order, which a real crystal may have lost at 300 K. Another order, even of nearly the same energy, can halve or double a heavy mass.", "Values are capped at 50 mₑ. A heavier mass is only rough, and the interpolation's noise can make it far too light.", "These masses can depend strongly on the U, and with the same U two codes differed by a quarter in one of our tests. Real carriers in such a crystal may hop as small polarons, which are left out.", "Coordinates of k are in the reciprocal axes of the conventional cell.", "The remaining notes are on the crystal's structure and ground state.", "In our tests on five chlorides and bromides, the gap in r²SCAN with a U was up to 1.5 eV too narrow. We have tested no fluoride, whose gap may be several eV too narrow.", "r²SCAN+U+rVV10 can choose the wrong magnetic order, or give one to a crystal that really has none."], "caution": "Some of these results are doubtful; see the notes after them.", "values": {"electron_mass_mₑ": "over 50", "electron_masses_by_direction_mₑ": {"at 16° from a": 36, "along b": "over 50", "at 16° from the normal to the ab plane": "over 50"}, "electron_density_of_states_mass_mₑ": 20, "effective_density_of_conduction_states_at_300_K_per_cm3": 2.3e+21, "conduction_bottom_at": "near k = (0.45, 0.29, −0.13)", "distance_to_the_next_conduction_band_of_its_spin_eV": 0.0, "distance_to_the_conduction_bottom_of_the_other_spin_eV": 0.44, "hole_mass_mₑ": "over 50", "hole_masses_by_direction_mₑ": {"at 15° from the normal to the ab plane": 27, "along b": "over 50", "at 15° from a": "over 50"}, "hole_density_of_states_mass_mₑ": 18, "effective_density_of_valence_states_at_300_K_per_cm3": 1.9e+21, "valence_top_at": "zone-boundary point k = (0.5, 0, 0)", "distance_to_the_next_valence_band_of_its_spin_eV": 0.0, "distance_to_the_valence_top_of_the_other_spin_eV": "over 3"}, "structure": {"cell": {"a": 5.179, "b": 9.613, "c": 7.346, "beta": 105.05}, "sites": [["Cr", "2a", 0, 0, 0], ["H", "4e", 0.2173, 0.15, 0.778], ["H", "4e", 0.2132, 0.241, 0.9524], ["H", "4e", 0.25, 0.7275, 0.4436], ["H", "4e", 0.2542, 0.6273, 0.2773], ["Si", "2d", 0.5, 0, 0.5], ["O", "4e", 0.1156, 0.168, 0.8706], ["O", "4e", 0.2561, 0.6295, 0.4105], ["F", "4e", 0.2509, 0.6038, 0.0361], ["F", "4e", 0.301, 0.056, 0.2958], ["F", "4e", 0.3916, 0.1343, 0.6138]], "relaxed_in": "r²SCAN+U+rVV10 (U = 1 eV on Cr)", "starting_structure": "a calculated one from the Materials Project"}, "ground_state": {"method": "r²SCAN+U+rVV10", "program": "dft", "energy_above_hull_meV_per_atom": 9, "magnetic_order": "ferromagnetic", "kind_of_order_is_decided_in_this_method": false}, "notes_on_the_results": {"notes": ["The conduction band comes within 0.02 eV of its bottom at the zone-boundary point k = (0.5, 0, 0) too.", "Electrons, whose edge lies at a point near k = (0.45, 0.29, −0.13): 36.4 mₑ at 16° from a, 66 along b and 250 at 16° from the normal to the ab plane, with a harmonic mean of 64. Their band comes within 0.02 eV of that edge at the zone-boundary point k = (0.5, 0, 0), where the gap counts as direct. Their density-of-states mass, that of one band with both spins which would hold as many carriers as all their valleys do, is 20.2 mₑ. At the edge's own wavevector, the next band of its spin lies 0.02 eV higher. Among the states within 0.1 eV of the edge, that vertical distance falls to zero. The other spin's edge lies about 0.44 eV higher.", "Holes, whose edge lies at the zone-boundary point k = (0.5, 0, 0): 27.0 mₑ at 15° from the normal to the ab plane, 86 along b and 150 at 15° from a, with a harmonic mean of 54. Their density-of-states mass, that of one band with both spins which would hold as many carriers as all their valleys do, is 18.2 mₑ. At the edge's own wavevector, the next band of its spin lies 0.04 eV lower. Among the states within 0.1 eV of the edge, that vertical distance falls to zero. The other spin's edge lies about 4.05 eV lower.", "HSE06 puts the conduction bottom at Γ, so the electrons' masses may differ from these.", "HSE06 puts the valence top at Γ, so the holes' masses may differ from these.", "The gap of these bands, 2.68 eV, is well under HSE06's, 4.57, but HSE06 can overstate the gaps of such compounds, so either may be the nearer.", "The remaining notes are on the crystal's structure and ground state.", "The magnetic order is undecided, since the lowest states are too close to rank with confidence."], "on_the_method": {"known_error": "We have no test on magnets or on bands as narrow as its electrons' and holes', whose masses depend strongly on the functional and the U, and whose real carriers often hop as small polarons."}}, "run_times": {"this_property": ["r²SCAN+U+rVV10 single point with band energies, 5 runs (40 atoms, 120 k-points, spin-polarised): from 23 s (bands at 2 k-points) to 96 s (bands at 320 k-points) on 16 vCPUs (AMD EPYC), summing to 4.6 min.", "BoltzTraP2, band interpolation and Boltzmann transport (40 atoms, 6 bands, 115 irreducible k-points): 3 s on 4 vCPUs (AMD EPYC).", "Together these used 74 vCPU-minutes."]}}